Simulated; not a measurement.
{"property": "core-level binding energies and their shifts (XPS)", "surface": "bare GaN(10-10)", "species": "SiMe3(NMe2) ((dimethylamino)trimethylsilane), adsorbed whole. Its N is bonded to 1 Ga of the surface.", "structure_from": "r²SCAN+rVV10 in our DFT code relaxed it, after a search with a learned potential. It's the lowest structure found in which the adsorbate stays whole, but the search also met a lower product of a reaction. In that functional it lies at -1.74 eV from the clean slab and the free adsorbate.", "series": ["Core levels after adsorption of trimethylsilyl compounds, Me3SiX, on bare GaN(10-10), changing the group X", "Core levels after adsorption of SiMe3(NMe2) on the bare nonpolar faces of hexagonal semiconductors, changing the compound", "Core levels after adsorption of SiMe3(NMe2) on GaN(10-10), changing how the surface is ended"], "slab": "The slab was cut from the bulk crystal, with 4 bilayers and a bare, relaxed back. The lowest 2 are held. Here its cell has 48 Ga, 49 N, Si, 5 C and 15 H in all, on 0.99 nm², which makes 1.01 of the added species per nm².", "definition": "A binding energy is the energy that takes one electron out of that atom's core shell, with the other electrons relaxed and the nuclei held, as in the main line of an X-ray photoelectron spectrum (XPS). It counts from the clean face's vacuum level, with the substrate's own lines held where they are on the clean face, as spectra are aligned in practice. A measured spectrum counts from the sample's Fermi level, and so lies several eV lower, so it's the distances between the lines here, the substrate's included, that compare with one. A shift is this line less the other, so that a positive one is a higher binding energy. Its initial-state part is the change in the depth of the shell's Kohn–Sham level without a hole, and its final-state part is the rest, which is negative where the hole is better screened. Satellites, multiplets and vibrations are left out.", "method": "Plane-wave PAW DFT in VASP 6.6.1, in r²SCAN, HSE06 and PBEsol, all on that one structure, with a cutoff of 450 eV, real-space projectors, Gaussian smearing of 0.05 eV, the Γ point, and the Coulomb kernel cut off across the vacuum. The PAW files are Ga_d, N_GW, Si_GW, C and H. Each energy is the difference of two self-consistent total energies, with and without the hole (ΔSCF). The hole is spherical and has no spin, and the rest of the core is frozen. The runs have no spin. The electron leaves the slab. Our own classical correction turns the thin slab, with a hole in every cell, into a thick solid with one hole. It treats the hole as a charge in a layered dielectric (after Komsa and Pasquarello, Phys. Rev. Lett. 110, 095505, 2013), whose permittivity is the slab's own answer to a field in r²SCAN. With a hole the bands' fillings are held, with few or no empty bands, so VASP's warnings of too few bands and of their order are expected. The energy is minimised until a step gains under 3 meV, or for at most 16 steps (twice, if those still gain over 30), in PBEsol from the ground state's orbitals, and then in each other functional from the last one's. That aims at the state which grows out of the ground state, though where the hole pulls an empty level down, electrons can drift into it. Charges are Bader's, from critic2, and count the hole's own. They're only a rough guide to a shift, since a hole makes its atom's basin swell, and the border between two atoms of one element moves easily. So a species' gain of Bader electrons overstates what the hole draws from the slab, most of all where its atom is bonded to the surface. A bond here is a distance within about 0.4 Å of the sum of two covalent radii.", "scale": "The calculation gives only differences, so each functional is made to match one measured line of each element, which no shift depends on: Si 2p3/2 at 107.1 eV in SiH4 gas (our estimate from the 107.3 eV that Ozaki et al., 2016 give for Si 2p, which we take for the doublet's centre); N 1s at 405.52 eV in NH3 gas (as given by Jana and Herbert, 2023); C 1s at 290.84 eV in CH4 gas (as given by Wang and Chong, 2025); Ga 2p3/2 at 1116.4 eV from the Fermi level in gallium (as given by the X-Ray Data Booklet), with HSE06 made to match r²SCAN on GaMe3 gas instead. ", "known_errors": "Our lab check was on OH, water and small molecules on oxides, half of them on TiO₂. r²SCAN missed 14 measured shifts between two lines of one element in one sample by 0.30 eV on average, or 11% of their mean size (HSE06 by 0.31 eV and PBEsol by 0.29 eV), and by 1.1 at most, and had the right sign in 14 of the 14 of 0.2 eV or more. It missed 4 distances between lines of unlike elements by 0.34 eV on average, or 0.16% (HSE06 by 0.26 eV and PBEsol by 0.53 eV), and by 0.5 at most. That met our own marks. It had no case like this one, with such a species on this sort of substrate, so these values' errors may be larger. The scale of Ga is set in a metallic crystal, and carries over to other materials less well. On such scales r²SCAN's binding energies of gases were off from measurements by -0.1 to +0.1 eV for Sn, -1.2 to -0.3 eV for Ti, -1.1 to -0.3 eV for Cr, +0.3 to +0.4 eV for Fe and +0.2 to +0.9 eV for Co (at most 0.3%), and no other element was tested. A distance between such a line and another element's has that error too, and shifts between like compounds should be surer. On the molecules by which we chose the PAW files, r²SCAN's shifts differed on average from those of all-electron PySCF, whose whole core relaxes, by 0.18 eV for Si (7%; 6 molecules; 0.11 eV in the final-state part alone), 0.04 eV for N (1%; 8 molecules; 0.02 eV in the final-state part alone), 0.05 eV for C (1%; 10 molecules; 0.03 eV in the final-state part alone) and 0.04 eV for Ga (2%; 4 molecules; 0.29 eV in the final-state part alone). In tests on a few insulators and semiconductors, a line moved by 0.03 eV on average and 0.16 at most with the holes twice as far apart, at the same coverage (21 holes, in PBEsol); by 0.03 eV on average and 0.10 at most with a thicker slab (9 holes, in PBEsol); by 0.01 eV on average and 0.08 at most with a finer k-mesh (15 holes, in PBEsol); by 0.03 eV on average and 0.13 at most with a cutoff of 600 eV and exact projectors (9 holes, in r²SCAN). Between our thin slabs of one compound, the distance of the substrate's own lines from each other varies by up to about 0.4 eV (0.7 in SrTiO₃). No shift of a surface species from a free molecule was checked against measurements, and such a one also has the error of the face's vacuum level. The lines are for this coverage, and include the field of the species in the other cells. In three PBEsol tests outside metals, a quarter of the coverage moved a line by 0.14 to 0.37 eV, or 14 to 27% of the species' change to the vacuum level. A line also depends on its structure: bonds 0.02 Å shorter moved one molecule's Hf 4f by 0.22 eV.", "substrate": {"about": "Its own lines are of a hole on one atom near the clean slab's middle, which is only 5 Å under its outermost atoms, moved by their initial-state shifts to the mean of that element's atoms there.", "binding_energy_eV": {"Ga 2p3/2": {"r²SCAN": 1121.56, "HSE06": 1121.52, "PBEsol": 1121.49}, "N 1s": {"r²SCAN": 401.79, "HSE06": 401.79, "PBEsol": 402.08}}, "electronic_permittivity_in_the_slab's_middle_in_r²SCAN": 6.0, "change_of_the_vacuum_level_from_the_clean_face's_in_r²SCAN_eV": -1.1}, "lines": [{"line": "Si 2p3/2", "atom": "Si1", "which_is": "Si in SiMe3(NMe2), bonded to N and 3 C", "atoms_like_it_with_itself": 1, "bond_lengths_ang": {"N": [1.85], "C": [1.85, 1.86, 1.88]}, "height_over_the_clean_face's_outermost_heavy_atom_ang": 3.2, "binding_energy_eV": {"r²SCAN": 106.18, "HSE06": 106.2, "PBEsol": 106.12}, "shifts": [{"from": "free SiMe3(NMe2)'s Si bonded to N and 3 C", "eV": {"r²SCAN": 0.32, "HSE06": 0.32, "PBEsol": 0.26}, "initial-state_part_in_r²SCAN_eV": 1.53, "final-state_part_in_r²SCAN_eV": -1.21}], "in_r²SCAN": {"bader_charge_without_and_with_the_hole_e": [2.83, 1.99], "species'_gain_of_bader_electrons_with_the_hole": 0.16, "correction_for_the_hole's_images_already_included_eV": 3.88}}, {"line": "N 1s", "atom": "N2", "which_is": "N in SiMe3(NMe2), bonded to 2 C and Si, and to Ga of the surface", "atoms_like_it_with_itself": 1, "bond_lengths_ang": {"C": [1.49, 1.49], "Si": [1.85], "surface Ga": [2.11]}, "height_over_the_clean_face's_outermost_heavy_atom_ang": 2.1, "binding_energy_eV": {"r²SCAN": 404.75, "HSE06": 404.79, "PBEsol": 404.85}, "shifts": [{"from": "the substrate's own line", "eV": {"r²SCAN": 2.96, "HSE06": 3.0, "PBEsol": 2.77}, "initial-state_part_in_r²SCAN_eV": 1.94, "final-state_part_in_r²SCAN_eV": 1.02}, {"from": "free SiMe3(NMe2)'s N bonded to 2 C and Si", "eV": {"r²SCAN": 1.01, "HSE06": 1.02, "PBEsol": 0.96}, "initial-state_part_in_r²SCAN_eV": 2.78, "final-state_part_in_r²SCAN_eV": -1.77}], "in_r²SCAN": {"bader_charge_without_and_with_the_hole_e": [-1.45, -1.29], "species'_gain_of_bader_electrons_with_the_hole": 0.22, "correction_for_the_hole's_images_already_included_eV": 3.67}}, {"line": "C 1s", "atom": "C3", "which_is": "C in SiMe3(NMe2), bonded to 3 H and N", "atoms_like_it_with_itself": 2, "bond_lengths_ang": {"H": [1.09, 1.09, 1.09], "N": [1.49]}, "height_over_the_clean_face's_outermost_heavy_atom_ang": 2.4, "binding_energy_eV": {"r²SCAN": 290.96, "HSE06": 290.98, "PBEsol": 290.87}, "shifts": [{"from": "free SiMe3(NMe2)'s C bonded to 3 H and N", "eV": {"r²SCAN": -0.2, "HSE06": -0.19, "PBEsol": -0.27}, "initial-state_part_in_r²SCAN_eV": 1.35, "final-state_part_in_r²SCAN_eV": -1.55}], "in_r²SCAN": {"bader_charge_without_and_with_the_hole_e": [0.25, -0.82], "species'_gain_of_bader_electrons_with_the_hole": 0.16, "range_of_the_like_atoms'_initial-state_shifts_from_this_one_eV": [0.0, 0.1], "correction_for_the_hole's_images_already_included_eV": 3.69}}, {"line": "C 1s", "atom": "C4", "which_is": "C in SiMe3(NMe2), bonded to 3 H and Si", "atoms_like_it_with_itself": 3, "bond_lengths_ang": {"H": [1.09, 1.09, 1.1], "Si": [1.85]}, "height_over_the_clean_face's_outermost_heavy_atom_ang": 3.1, "binding_energy_eV": {"r²SCAN": 289.35, "HSE06": 289.36, "PBEsol": 289.35}, "shifts": [{"from": "free SiMe3(NMe2)'s C bonded to 3 H and Si (the one at 289.62 eV in r²SCAN, 1.88 Å from its heavy neighbour)", "eV": {"r²SCAN": -0.28, "HSE06": -0.28, "PBEsol": -0.33}, "initial-state_part_in_r²SCAN_eV": 0.96, "final-state_part_in_r²SCAN_eV": -1.24}], "in_r²SCAN": {"bader_charge_without_and_with_the_hole_e": [-0.82, -1.43], "species'_gain_of_bader_electrons_with_the_hole": 0.13, "range_of_the_like_atoms'_initial-state_shifts_from_this_one_eV": [-0.04, 0.32], "correction_for_the_hole's_images_already_included_eV": 3.86}}, {"line": "Ga 2p3/2", "atom": "Ga5", "which_is": "surface Ga bonded to 3 N, and to N of the species", "atoms_like_it_with_itself": 1, "bond_lengths_ang": {"N": [1.85, 1.96, 1.96], "species N": [2.11]}, "height_over_the_clean_face's_outermost_heavy_atom_ang": 0.0, "binding_energy_eV": {"r²SCAN": 1121.83, "HSE06": 1121.83, "PBEsol": 1121.72}, "shifts": [{"from": "the substrate's own line", "eV": {"r²SCAN": 0.27, "HSE06": 0.32, "PBEsol": 0.23}, "initial-state_part_in_r²SCAN_eV": 0.18, "final-state_part_in_r²SCAN_eV": 0.09}], "in_r²SCAN": {"bader_charge_without_and_with_the_hole_e": [1.61, 1.91], "correction_for_the_hole's_images_already_included_eV": 3.33}}], "agreement_of_the_functionals": {"shifts_whose_sign_they_agree_on": 6, "shifts_whose_sign_they_disagree_on": 0, "their_mean_span": "0.10 eV, or 12% of the shifts' mean size"}, "clean_face's_top_atoms'_binding_energies_in_r²SCAN_eV": ["N bonded to 3 Ga, 0.0 Å deep: 400.98", "Ga bonded to 3 N, 0.3 Å deep: 1122.21", "Ga bonded to 4 N, 0.8 Å deep: 1121.22", "N bonded to 4 Ga, 0.9 Å deep: 402.21"], "structure": {"about": "In Å, with z along the outward normal. The atoms with lines are numbered, and the rest of the species and the slab's nearest atoms follow.", "cell_ang": [[10.845, 0.0, 0.0], [-4.937, 9.095, 0.0], [0.0, 0.0, 25.0]], "atoms": ["Si1 0.00 0.00 0.00", "N2 0.78 -1.28 -1.08", "C3 0.19 -2.61 -0.77", "C4 -1.84 -0.18 -0.07", "Ga5 0.51 -0.88 -3.13", "C 0.54 -0.42 1.75", "H 1.59 -0.20 1.93", "H -0.04 0.22 2.42", "H 0.35 -1.45 2.05", "C 0.61 1.72 -0.35", "H 0.87 2.21 0.60", "H -0.19 2.29 -0.83", "H 1.47 1.78 -1.02", "H -2.25 -0.22 -1.09", "H -2.28 0.69 0.43", "H -2.19 -1.07 0.46", "C 2.24 -1.35 -0.78", "H 2.70 -0.37 -0.94", "H 2.72 -2.09 -1.42", "H 2.40 -1.63 0.26", "H -0.87 -2.62 -1.03", "H 0.28 -2.83 0.30", "H 0.72 -3.38 -1.33", "N -0.39 0.74 -3.16", "N -0.50 -2.30 -4.02", "N 2.24 -0.82 -4.03", "N 2.11 -3.83 -3.18", "N -3.16 -0.79 -3.18", "N 2.42 2.23 -3.18", "Ga 3.19 -2.51 -3.99", "Ga 0.40 -4.02 -3.98", "Ga 3.28 0.65 -3.46", "N 4.88 -2.31 -3.16", "Ga -2.30 -2.37 -3.46", "Ga -2.04 0.51 -3.99", "Ga 0.72 2.00 -3.98", "N -0.69 -5.33 -3.16", "Ga -0.82 -1.72 -5.91", "Ga 1.93 -0.23 -5.92", "Ga 2.96 -5.41 -3.45", "N 4.75 -5.36 -4.07"]}, "run_times": ["the ground state of a slab in VASP, in PBEsol and then r²SCAN and then HSE06, with its answer to a field (118 atoms): 1,305 s on 16 vCPUs (AMD EPYC).", "a core hole of a slab in VASP, in PBEsol and then r²SCAN and then HSE06, 5 runs (118 atoms): 910 to 1,729 s each on 16 vCPUs (AMD EPYC, Intel Xeon)."]}